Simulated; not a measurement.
{"formula": "Zr3Rh2CuAl3", "space_group": "P-62m", "property": "optical response and colour of a metal", "method": {"name": "r²SCAN", "program": "dft", "known_error": "In our tests on 21 metals, its reflectance near 633 nm missed the measured one by 4 percentage points in the median, but by 19 to 28 in copper, TiN and AuAl₂, and in an earlier test by 38 in VN."}, "notes": ["The spectrum is that of independent particles, without local fields or spin–orbit coupling. The free electrons' damping isn't calculated, but taken as 0.1 eV. The transitions between bands are smeared by 0.1 eV, and their lifetimes, which would smooth peaks and dips, are left out.", "A reflectance is a flat surface's at normal incidence, and the colour is that of its mirror reflection in daylight. They and ε are means over polarisations. The film is free-standing and has that mean ε, and the sunlight is AM1.5G. The sphere is far smaller than the wavelength, and a value for a range is a mean over photon energy.", "The lowest plasmon is taken as the first energy at which ε₁ rises through zero with an ε₂ under 2, or under 5 if that zero is sharp. The strongest peak of energy loss can lie far higher. Over 8 eV ε₁ often grazes zero, so the plasmon can be many eV wide, and another zero could have counted. Its energy hasn't been tested against measurement."], "structure": {"cell": {"a": 7.163, "c": 3.434}, "sites": [["Zr", "3f", 0.4057, 0, 0], ["Rh", "2d", "1/3", "2/3", 0.5], ["Cu", "1a", 0, 0, 0], ["Al", "3g", 0.7478, 0, 0.5]], "relaxed_in": "r²SCAN", "starting_structure": "a calculated one from the Open Quantum Materials Database"}, "values": {"unscreened_plasma_energy_of_free_electrons_eV": 3.35, "least_unscreened_plasma_energy_over_polarisations_eV": 1.77, "polarisation_of_plasmon_and_onset": "along c", "lowest_plasmon_eV": 16.21, "interband_onset_eV": null, "reflectance_percent": {"450 nm": 54, "550 nm": 59, "633 nm": 57, "650 nm": 57}, "permittivity_at_633_nm": {"ε1": 2.0, "ε2": 26}, "interband_ε2": {"0.5 eV": 17, "0.75 eV": 28, "1 eV": 49, "1.25 eV": 43, "1.5 eV": 36, "2 eV": 26, "3 eV": 14, "5 eV": 9.6}, "colour_CIELAB": {"L*": 81, "a*": -2, "b*": 4, "C*": 4}, "sunlight_absorbed_by_an_opaque_piece_percent": 41, "daylight_through_a_10_nm_film_percent": 17, "width_of_hyperbolic_range_eV": 0.29, "absorption_of_a_small_sphere_in_water_um2_per_um3": {"400 to 700 nm": 13, "700 to 1350 nm": 3.5}, "mean_interband_ε2_from_800_to_2500_nm": 36}, "ground_state": {"method": "r²SCAN", "program": "dft", "energy_above_hull_meV_per_atom": 7, "magnetic_order": "none"}, "notes_on_the_results": {"notes": ["The free electrons' plasma energy is 3.35 eV (1.8 across c and 5.2 along c). The plasmon is given for light polarised along c, where the crystal conducts best. That polarisation's ε₁ first rises through zero at 0.79 eV, but with an ε₂ of 29 that is too damped to count as a plasmon. The lowest zero that is sharp, or has little loss, is the plasmon at 16.21 eV.", "Up to 8 eV, the mean ε₂ of the transitions between bands has a local peak of 48 at 1.0 eV. For light polarised along c, the ε₂ of the transitions between bands is already over 1 at 0.3 eV, the lowest energy that is looked at, so no onset is given. A clear window, in which it stays under 1 just above the plasmon, is looked for only where the plasmon lies under 5 eV.", "At 633 nm, by axis, ε is 3.4 + 29i across c and −0.95 + 21i along c. Depending on the polarisation, it reflects 58% across c and 55% along c, a contrast of 2 points by the unrounded values.", "The absorption of a small sphere of it in water has no strong, clear peak between 0.5 and 5 eV, but rises to 55 μm² per μm³ by 5 eV. The sphere's plasmon needs ε₁ near −3.5 and a small ε₂.", "From 0.36 eV to 0.65 eV the crystal is hyperbolic: ε₁ is negative for one polarisation and positive for another, and in both larger in size than ε₂. The loss matters least at 0.51 eV, where ε is 40 + 20i across c and −71 + 35i along c. Its lower end is set by the positive ε₁, and just beyond it ε is 24 + 25i across c. Its upper end is set by the negative ε₁, and just beyond it ε is −22 + 22i along c."]}, "run_times": {"this_property": ["r²SCAN single point with independent-particle optics (9 atoms, 468 k-points, 122 bands, k·p interpolation between the k-points): 78 s on 4 vCPUs (AMD EPYC)."]}}